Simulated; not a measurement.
{"formula": "ZnCrN2", "space_group": "Pna2_1", "property": "lattice thermal conductivity", "of": {"temperature_K": 300}, "method": {"name": "the phonons' Boltzmann equation with three-phonon, four-phonon and isotope scattering but none by electrons or spins, and wave-like tunnelling between branches, on forces from r²SCAN", "program": "The DFT code, phono3py 4.13 and FourPhonon 1.3, with our own scripts for the force constants", "known_error": "In our test of r²SCAN near 300 K on 44 crystals that are bonded in three dimensions, it lay typically 13% above single crystals' measured values and 50% above polycrystals', and one in ten was off by a factor of 2. None of those was a metal or a magnet, or held hydrogen."}, "notes": ["The conductivity is a mean over directions, for the perfect lattice as it is at 0 K, whether or not that survives to this temperature.", "The force constants were fitted to the forces in 86 randomly displaced supercells, without the long-range forces of Born charges, which need a gap.", "The forces are those of the ferromagnetic state that was calculated, at 0 K. Heat that the spins carry is left out, and so is their scattering of phonons. That scattering would lower the lattice's part, above all where the spins are disordered.", "In r²SCAN the crystal has no gap, or one of under 0.1 eV. Heat that electrons carry, which is most of a good metal's, is left out, and so is their scattering of phonons. In our test, InAs, InSb and black phosphorus, whose calculated gaps are under 0.1 eV, came within 13% of their measured conductivities. Cu, TiC and θ-TaN came within 15% of the lattice's part in published calculations that have that scattering, but W was 4 times as high. Al was about 2 to 3.5 times as high as published even without it. TiN, HfN, TaC and NbC, which were checked for their high values, were 4 to 9 times as high as published lattice parts.", "The strongest bonds set the cubic forces' share, which says little of a loosely held atom.", "The carriers' medians are weighted by the heat that each mode carries, and that of the free path needn't be the product of the other two. These medians follow whichever modes still carry the heat, so more scattering can raise them.", "Branches are counted from the lowest at each wavevector.", "The phonons' mesh has 441 wavevectors, and a listed mode's share of the heat is that of all its equivalent wavevectors together. The modes nearest Γ also stand for the longer waves that the mesh misses, so their shares, and those of the lowest frequencies, depend on the mesh.", "Tunnelling between branches is in the conductivity, and is left out of the shares of the heat and of the medians.", "The grains' walls are taken to scatter every phonon. The values by axis within one grain include tunnelling.", "The crystal is taken as perfectly ordered, and any mixing of its elements on one kind of site, as in a solid solution, would usually lower the conductivity, and greatly if their masses differ widely.", "The heat capacity and the diffusivity too are the vibrations' alone.", "The supercells' electrons are smeared by 0.2 eV, which weakens any anomaly that comes from the Fermi surface.", "Wavevectors q are in the reciprocal axes of the conventional cell.", "The remaining notes are on the crystal's structure and ground state.", "r²SCAN can give a metal moments that are too large, or that the real one lacks, and can choose the wrong order."], "caution": "The crystal's structure or ground state is in some doubt; see the notes after the results.", "structure": {"cell": {"a": 5.511, "b": 6.328, "c": 5.162}, "sites": [["Zn", "4a", 0.0891, 0.122, 0], ["Cr", "4a", 0.076, 0.6268, 0.0025], ["N", "4a", 0.0667, 0.612, 0.641], ["N", "4a", 0.1007, 0.1394, 0.6058]], "relaxed_in": "r²SCAN", "starting_structure": "a calculated one from the Materials Project"}, "values": {"conductivity_W_per_m_K": 32, "conductivity_by_axis_W_per_m_K": {"a": 32, "b": 32, "c": 31}, "isotopically_pure_conductivity_W_per_m_K": 33, "conductivity_in_100_nm_grains_W_per_m_K": 11, "conductivity_by_axis_within_one_100_nm_grain_W_per_m_K": {"a": 11, "b": 10, "c": 11}, "frequency_below_which_heat_is_carried_in_100_nm_grains_cm-1": {"50%": 92, "90%": 218}, "percent_of_heat_by_the_lowest_three_branches_in_100_nm_grains": 72, "lattice_thermal_diffusivity_mm2_per_s": 11, "isochoric_heat_capacity_MJ_per_m3_K": 2.76, "heat_carriers": {"median_free_path_nm": 240, "median_speed_km_per_s": 3.3, "median_lifetime_ps": 63, "percent_of_heat_capacity_that_carries_half_the_heat": 0.68}, "frequency_below_which_heat_is_carried_cm-1": {"50%": 66, "90%": 114}, "percent_of_heat_by_frequency_cm-1": {"0 to 50": 27, "50 to 75": 30, "75 to 100": 26, "100 to 125": 8, "125 to 150": 1, "150 to 175": 1, "175 to 200": 1, "200 to 225": 2, "over 225": 3}, "percent_of_heat_by_branch": {"1": 35, "2": 33, "3": 21, "4": 2, "5": 1, "6": 0, "7 to 48": 8}, "modes_that_carry_the_most_heat": [{"branch": 3, "at": "q = (0, 1/7, 0)", "equivalent_wavevectors": 2, "frequency_cm-1": 53, "speed_km_per_s": 6.8, "lifetime_ps": 110, "percent_of_heat": 3.0}, {"branch": 3, "at": "q = (0, 0, 1/9)", "equivalent_wavevectors": 2, "frequency_cm-1": 53, "speed_km_per_s": 7.2, "lifetime_ps": 94, "percent_of_heat": 2.6}, {"branch": 1, "at": "q = (1/7, 1/7, 1/9)", "equivalent_wavevectors": 8, "frequency_cm-1": 46, "speed_km_per_s": 3.4, "lifetime_ps": 120, "percent_of_heat": 2.6}, {"branch": 3, "at": "q = (1/7, 0, 0)", "equivalent_wavevectors": 2, "frequency_cm-1": 62, "speed_km_per_s": 6.9, "lifetime_ps": 78, "percent_of_heat": 2.6}, {"branch": 3, "at": "q = (0, 1/7, 1/9)", "equivalent_wavevectors": 4, "frequency_cm-1": 72, "speed_km_per_s": 6.7, "lifetime_ps": 53, "percent_of_heat": 2.4}, {"branch": 3, "at": "q = (1/7, 0, 1/9)", "equivalent_wavevectors": 4, "frequency_cm-1": 78, "speed_km_per_s": 6.6, "lifetime_ps": 50, "percent_of_heat": 2.3}, {"branch": 2, "at": "q = (1/7, 1/7, 1/9)", "equivalent_wavevectors": 8, "frequency_cm-1": 50, "speed_km_per_s": 3.5, "lifetime_ps": 98, "percent_of_heat": 2.2}, {"branch": 2, "at": "q = (0, 1/7, 0)", "equivalent_wavevectors": 2, "frequency_cm-1": 28, "speed_km_per_s": 3.6, "lifetime_ps": 280, "percent_of_heat": 2.2}], "heat_capacity_weighted_anharmonic_linewidth_percent_of_frequency": 1.2, "cubic_forces_at_classical_thermal_displacements_percent_of_harmonic": 18, "four_phonon_percent_of_heat_carrying_phonons_scattering": 6, "tunnelling_percent_of_conductivity": 1}, "ground_state": {"method": "r²SCAN", "program": "dft", "energy_above_hull_meV_per_atom": 57, "magnetic_order": "ferromagnetic"}, "notes_on_the_results": {"notes": ["The conductivity would be 6% higher without four-phonon scattering, and 1% lower in the relaxation-time approximation.", "Our own correction for the longest sound waves, which phono3py's mesh samples poorly, gives 17% of the conductivity.", "By the fitted force constants, the lowest optical mode at Γ is 114 cm⁻¹, moving the atoms mostly along a, with 73% of its kinetic energy on Zn, 17% on Cr and 10% on N; and the lowest mode of the waves that double the cell, at q = (0, 1/2, 0), is 86 cm⁻¹, moving the atoms mostly along c, with 55% of its kinetic energy on Zn, 29% on Cr and 15% on N. A mode can be low because its atoms are heavy, so these shares needn't show which atom is held most loosely.", "A separate calculation of its harmonic spectrum, by frozen waves, found no imaginary mode at its own wavevectors.", "The remaining notes are on the crystal's structure and ground state.", "The ground state's bands, in r²SCAN, touch or overlap only slightly, and that functional can close a real gap."]}, "run_times": {"this_property": ["Drawing of randomly displaced supercells: 2 s on 4 vCPUs (AMD EPYC).", "r²SCAN single point, 90 runs (spin-polarised): from 27 s (48 atoms, 30 k-points) to 2.2 min (80 atoms, 48 k-points) on 16 vCPUs (AMD EPYC), summing to 97 min.", "phono3py and FourPhonon, phonon Boltzmann transport with three-phonon scattering and randomly sampled four-phonon processes, after a fit of force constants to given forces (16 atoms, 441 three-phonon q-points): 4.8 min on 16 vCPUs (AMD EPYC).", "Together these used 27 vCPU-hours."]}}